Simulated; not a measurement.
{"film": "amorphous In–Zn oxide (In:Zn = 2:1)", "defect": "two H in an oxygen vacancy", "method": "Plane-wave PAW DFT in VASP 6.6.1, with the potentials In_d, Ga_d_GW, Zn, O and H, at 450 eV, in a periodic amorphous cell of about 72 metal atoms, made self-consistent at the one k-point (¼, ¼, ¼). Each run begins with a rough one in PBEsol, which in a charged cell gives a BRMIX warning, as it starts from neutral atoms. Every run is a single point at a structure that r²SCAN relaxed in our DFT code, in a cell that a learned potential had quenched. A defect's structure is a minimum from a search about one site. It needn't be the lowest there, nor its charge the stable one. The cell has one defect for about 100 O, and a uniform background cancels any charge. Its O are matched to the perfect film's by the least movement, which also names any vacant site, and a distance from the defect is from the nearest of that site and its H. r²SCAN and LAK are meta-GGAs, and HSE06 is a screened hybrid. A quadrupole coupling, as NMR sees it, is C_Q = eQV_zz/h, where V_zz is the largest principal value in size of the electric field gradient at the nucleus, with the atoms at rest and no spin. η is that tensor's asymmetry, from 0 to 1, and near 1 the sign of C_Q means little. Q is 2.85783 for ²H, −25.58 for ¹⁷O, 772 for ¹¹⁵In, 107 for ⁷¹Ga and 122 for ⁶⁷Zn, in mb (Pyykkö, Mol. Phys. 116, 1328, 2018), the last good to 8%. The cores are frozen, so their polarisation is left out. The atoms described are any H, any hydroxyl's O, the nearest metal to any H on metal and, where electrons are trapped, the nearby metal or pair of metals whose spheres gain most s electrons in r²SCAN. Beside an H, those must also match the metals that hold the electrons in our DFT code. If that leaves no O or no metal, the most changed one is added, which is that within 4 Å whose 1s level the defect moves most, up or down. In, Ga and Zn count as bonded to O within 2.65, 2.35 and 2.5 Å, and to H within 2.45, 2.2 and 2.25, and H to O within 1.3.", "film's_making": "The film is modelled by 8 cubic, periodic and stoichiometric cells of 168 atoms, with no surface and no hydrogen of their own. A learned potential cooled each from a melt, at 30 K/ps from 1,900 to 700 K, at no pressure. Most compositions were cooled more slowly, but those like this one then tend to crystallise. r²SCAN relaxed the cells to zero pressure, though a cube keeps a shear stress of about 1 GPa, and aged them: it put a vacancy (neutral, and +2) or a proton at each O, or a hydride beside each metal atom, relaxed, undid that and relaxed again, and kept any form that was over 0.04 eV lower with no O–O or metal–metal bond. A wider search can still find lower ones. A sputtered or ALD film isn't made so, and its structure may differ.", "known_errors": "Against PySCF's r²SCAN with all electrons in 11 small molecules, the gradients at In, Ga and Zn were on average 10 to 12% too small with the usual potentials, and 2 to 4% with semicore ones, which free the next s and p shells. With either they were about 4% too small at O, and 3% too large at H. In four cells of amorphous InGaZnO₄, semicore potentials raised In's by 10%, Ga's by 9% and Zn's by 4%. No value here is corrected for that. In five defects' cells with the usual potentials, a cutoff of 600 eV or four k-points moved an element's in r²SCAN by under 1% on average. No larger cell was tried, and no second code has repeated a film.", "lab_check": "Against seven measured couplings of Zn, Ga and O in crystalline oxides and hydroxides, r²SCAN's median miss was 20%, which misses our bar of 15%, LAK's 20% and HSE06's 18%. r²SCAN's were 20 to 26% too small at three Ga, 43% at the one Zn, and up to 17% too large at three O. With semicore potentials, which we tried afterwards, its median miss was 18%. We found none at In or H, or in a film.", "series": "Quadrupole couplings: pairs of H in oxygen vacancies in amorphous In–Zn oxide (In:Zn = 2:1)", "cell": {"name": "cell 4, site 82", "atoms_with_no_defect": "In48 Zn24 O96", "side_Å": 13.02, "film's_density_g/cm³": 6.48}, "charge": "+2", "hydrogen_is": "one H on metal and a hydroxyl", "metals_about_the_vacant_site_in_the_perfect_film": "In2Zn2", "atoms_within_4_Å_of_the_defect_or_described_below,_by_their_numbers_in_this_cell,_xyz_in_Å": "the vacant site: -0.39 0.00 0.38; H 167: 0.00 0.00 0.00; H 168: -0.64 -1.90 -3.47; O 82: -0.55 -2.51 -2.65; O 117: -0.64 -0.91 -4.67; In 31: 1.79 -0.46 0.20; Zn 59: -0.12 1.28 2.13; Zn 56: -0.79 1.78 -1.05; Zn 50: 0.71 -3.00 -5.27; O 133: -0.07 2.53 0.62; In 18: -2.10 -1.61 -1.36; In 12: -2.22 -1.12 1.84; O 79: -0.93 -4.02 -5.17; In 28: 1.73 -2.60 -2.28; O 139: -2.08 0.93 2.34; O 98: 1.50 -0.14 2.39; O 129: -1.66 -2.53 0.43; O 125: -1.96 0.31 -2.05; In 20: -0.56 0.96 -3.77; O 103: 2.16 -2.14 -4.27; O 74: 1.20 -2.66 -0.20; In 27: -0.73 -4.84 -3.20; O 150: 0.73 1.73 -2.39; O 157: 2.78 1.52 -0.28; In 30: -2.35 -0.46 -5.75; O 120: 2.69 -0.74 -1.74; O 148: 1.37 -4.73 -2.96; O 161: -0.78 -2.03 3.22; Zn 53: 1.82 3.07 0.42; O 121: -3.87 -0.94 0.40; In 2: -3.17 -3.91 -5.14; O 107: -3.82 -2.77 -1.78; O 104: -1.42 -4.93 -1.22; O 132: -4.38 -1.09 -4.06; O 151: -3.17 -2.28 -6.39; O 95: -2.64 1.28 -4.54; Zn 54: 2.49 -0.59 -5.49; O 144: -2.83 -5.23 -3.54; O 113: 3.52 -1.60 1.03", "about_this_form": ["The film doesn't go back once this defect is undone, so its changes include a lasting rearrangement."], "nuclei": [{"nucleus": "²H of atom 167", "is": "an H on metal", "neighbours_(and_how_many_O_each_metal_has)": "In at 1.86 Å (5 O), Zn at 2.21 Å (4 O); nearest O at 2.61 and 2.83 Å", "C_Q_MHz": {"r²SCAN": 0.04, "LAK": 0.041, "HSE06": 0.041}, "η": {"r²SCAN": 0.04, "LAK": 0.03, "HSE06": 0.04}}, {"nucleus": "²H of atom 168", "is": "a hydroxyl's H", "neighbours_(and_how_many_O_each_metal_has)": "nearest O at 1.027 and 1.55 Å; its O has In at 2.20 Å (5 O), In at 2.32 Å (6 O), In at 2.41 Å (6 O)", "C_Q_MHz": {"r²SCAN": 0.139, "LAK": 0.135, "HSE06": 0.139}, "η": {"r²SCAN": 0.1, "LAK": 0.11, "HSE06": 0.1}}, {"nucleus": "¹⁷O of atom 82", "is": "a hydroxyl's O", "neighbours_(and_how_many_O_each_metal_has)": "In at 2.20 Å (5 O), In at 2.32 Å (6 O), In at 2.41 Å (6 O); H at 1.027 Å", "from_the_defect_Å": 1.03, "in_the_perfect_film": "Zn at 2.08 Å (4 O), In at 2.14 Å (4 O), In at 2.19 Å (6 O), In at 2.24 Å (5 O)", "moved_from_there_Å": 0.18, "in_the_perfect_film_in_r²SCAN": {"C_Q_MHz": -3.28, "η": 0.7}, "C_Q_MHz": {"r²SCAN": 3.18, "LAK": 3.17, "HSE06": 3.31}, "η": {"r²SCAN": 0.74, "LAK": 0.93, "HSE06": 0.67}}, {"nucleus": "¹¹⁵In of atom 31", "is": "the nearest metal to an H on metal", "neighbours": "O at 2.16, 2.23, 2.23, 2.27 and 2.31 Å; H at 1.86 Å; nearest metal Zn at 3.19 Å", "from_the_defect_Å": 1.86, "in_the_perfect_film": "O at 2.17, 2.17, 2.19, 2.26, 2.29 and 2.33 Å; nearest metal Zn at 3.21 Å", "moved_from_there_Å": 0.16, "in_the_perfect_film_in_r²SCAN": {"C_Q_MHz": -150, "η": 0.26}, "C_Q_MHz": {"r²SCAN": -181, "LAK": -180, "HSE06": -190}, "η": {"r²SCAN": 0.83, "LAK": 0.83, "HSE06": 0.83}}], "other_atoms_within_4_Å": {"columns": "the atom (and its neighbours), its distance from the defect in Å, C_Q in MHz in the perfect film in r²SCAN, the same here in r²SCAN, LAK and HSE06, and η here in r²SCAN", "rows": ["O 117 (In2, was In2Zn) 1.55 5.22 4.47 4.13 4.75 0.26", "Zn 59 (4 O) 2.19 21.2 22.3 22.7 22.6 0.89", "Zn 56 (4 O and 1 H, was 5 O) 2.21 14.2 17.8 18.2 18.1 0.47", "Zn 50 (3 O, was 4 O) 2.50 22.3 44.8 45.7 45.2 0.34", "O 133 (Zn4) 2.56 -1.09 -0.64 -0.63 -0.61 0.60", "In 18 (5 O, was 4 O) 2.59 -287 -282 -281 -301 0.40", "In 12 (5 O, was 6 O) 2.59 -187 -240 -238 -253 0.99", "O 79 (In3Zn) 2.73 0.62 1.59 1.48 1.67 0.72", "In 28 (6 O) 2.74 134 -203 -202 -216 0.94", "O 139 (In2Zn2) 2.76 -2.39 -3.02 -2.87 -3.16 0.10", "O 98 (In3Zn2, was In3Zn) 2.77 3.07 -1.27 -1.19 -1.37 0.83", "O 129 (In3) 2.82 4.46 5.53 5.08 5.82 0.27", "O 125 (In3Zn) 2.85 3.64 -3.84 -3.61 -4.06 0.66", "In 20 (5 O) 2.88 -235 -295 -291 -316 0.89", "O 103 (InZn3) 2.92 5.49 3.90 3.69 4.05 0.30", "O 74 (In4) 2.92 1.58 2.05 1.98 2.10 0.72", "In 27 (6 O, was 5 O) 2.96 323 380 378 400 0.09", "O 150 (In2Zn) 3.04 5.02 5.38 4.95 5.65 0.61", "O 157 (In2Zn2) 3.18 1.53 1.44 1.46 1.42 0.66", "In 30 (5 O) 3.19 282 224 222 238 0.75", "O 120 (In4) 3.29 -1.46 -1.64 -1.63 -1.67 0.30", "O 148 (In4) 3.51 1.79 1.84 1.74 1.97 0.72", "O 161 (In4) 3.52 -1.93 1.72 1.61 1.81 0.87", "Zn 53 (4 O) 3.60 11.0 7.4 7.6 7.6 0.60", "O 121 (In3Zn, was In2Zn) 3.61 4.03 3.43 3.22 3.60 0.75", "In 2 (5 O) 3.64 -214 -238 -235 -251 0.57", "O 107 (In4) 3.71 1.95 2.22 2.04 2.37 0.86", "O 104 (In3) 3.86 4.49 4.74 4.44 4.98 0.24", "O 132 (In3) 3.88 4.09 3.56 3.28 3.81 0.42", "O 151 (In4) 3.89 1.38 1.15 1.03 1.26 0.96", "O 95 (In4) 3.91 1.99 2.51 2.38 2.63 0.47", "Zn 54 (4 O) 3.95 16.8 18.9 19.3 19.5 0.79", "O 144 (In3Zn) 3.99 -0.54 -0.86 -0.88 -0.88 0.45", "O 113 (In3Zn, was In4Zn) 4.00 -1.57 -1.56 -1.46 -1.70 0.77"]}, "run_times": ["r²SCAN ground state, with core levels and field gradients, in VASP, 2 runs (168 to 169 atoms): 707 to 718 s each on 16 vCPUs (AMD EPYC).", "LAK ground state, with core levels and field gradients, in VASP (169 atoms): 854 s on 16 vCPUs (AMD EPYC).", "HSE06 ground state, with core levels and field gradients, in VASP (169 atoms): 1,971 s on 16 vCPUs (Intel Xeon)."]}